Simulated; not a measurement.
{"formula": "MnGaTeO6", "space_group": "C2/c", "property": "magnetic ground state among collinear orders", "method": {"name": "r²SCAN+U (U = 1.7 eV on Mn)", "program": "dft", "known_error": "On oxides and halides with a U in our tests, it told rightly whether a magnet has a net moment or is an antiferromagnet in 158 of 184, missed measured ordered moments by 0.3 μB on average, and gave an order to 10 of 11 that really have none. Its competing phases and elements may have used one too. Put on one zero, their energies agreed within 0.13 meV per atom in nine of ten, but about one magnetic run in fifty ended in another state."}, "notes": ["The moments are spins alone, and a site's is that within a sphere whose radius is about 0.4 of its atom's shortest bond.", "The values with spin–orbit coupling rest on a further run, with no atom moved and the spins started along c. All the others leave it out.", "In our tests on oxides, the gap in r²SCAN with a U missed measured ones by 0.5 eV on average, and was about as often too wide as too narrow.", "With a U, an order of the d orbitals can distort a crystal far more than it really does."], "caution": "Some of these results are doubtful; see the notes after them.", "structure": {"cell": {"a": 4.942, "b": 8.828, "c": 8.805, "beta": 90.86}, "sites": [["Mn", "4a", 0, 0, 0], ["Ga", "4e", 0, 0.3203, 0.25], ["Te", "4e", 0, 0.6523, 0.25], ["O", "8f", 0.1614, 0.4914, 0.3694], ["O", "8f", 0.1762, 0.1542, 0.374], ["O", "8f", 0.1764, 0.1934, 0.8647]], "relaxed_in": "r²SCAN+U (U = 1.7 eV on Mn)", "starting_structure": "a calculated one from the Alexandria database"}, "values": {"magnetic_order": "ferromagnetic", "kind_of_order_is_decided_in_this_method": true, "net_moment_μB_per_formula_unit": 4.0, "magnetisation_T": 0.49, "site_moments_μB": {"Mn": 3.47}, "with_spin_orbit": {"sizes_of_spin_moments_μB": {"Mn": 3.47}, "net_spin_moment_μB_per_formula_unit": 4.0}, "without_it_on_the_same_k_points": {"sizes_of_spin_moments_μB": {"Mn": 3.47}, "net_spin_moment_μB_per_formula_unit": 4.0}, "list_of_orders": [{"order": "parallel spins", "energy_meV_per_magnetic_atom": 0}, {"order": "spins opposed in all of the Mn–Mn pairs at 4.40 Å, none at 4.94 Å and all at 5.06 Å", "energy_meV_per_magnetic_atom": 1.3}, {"order": "spins opposed in none of the Mn–Mn pairs at 4.40 Å, half at 4.94 Å and 1/4 at 5.06 Å", "energy_meV_per_magnetic_atom": 4.9}, {"order": "spins opposed in all of the Mn–Mn pairs at 4.40 Å, all at 4.94 Å and half at 5.06 Å", "energy_meV_per_magnetic_atom": 5.9}]}, "ground_state": {"method": "r²SCAN+U", "program": "dft", "energy_above_hull_meV_per_atom": 80}, "notes_on_the_results": {"notes": ["By their coarse meshes of k-points, the list's energies can be several meV off.", "The crystal's relaxation began in space group P-31c with 18 atoms in the primitive cell, and didn't keep that symmetry.", "This is the lowest state found from ten collinear starts. The list's distances and energies, per Mn, are from rougher runs with fewer k-points, on the structure relaxed from parallel spins. With the full k-points, and relaxed only where that promised a gain, the best other state lies 1.3 meV per Mn higher. The gap depends on the magnetic order: on the k-points of the final runs in r²SCAN+U, an order with opposed spins at +1.3 meV per Mn has a gap about 0.4 eV wider than the given order's. The list leaves out further states, from +6.1 up.", "The electrons with a U may settle in several states, and this is the lowest that a search found in this cell. The orbitals with a U have less symmetry than the starting structure, and the atoms were free to follow."]}}